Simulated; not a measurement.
{"property": "XPS core-level shifts at a defect", "host": "wurtzite GaN", "formula": "GaN", "space_group": "P6_3mc", "defect": "a vacancy of N", "symbol": "v_N(+1)", "charge": 1, "series": ["Core-level shifts of the host's atoms around native defects in wurtzite GaN"], "method": "Every value is calculated by DFT, and not measured, in the plane-wave PAW program VASP 6.6.1. The cell has 156 sites, on a lattice from r²SCAN in our DFT code, with one mean-value k-point, a cutoff of 410 eV, a finer grid for the density than usual and the PAW files Ga_d_GW and N. The start is the lowest state of this charge in an earlier search of many sites, shapes and spins, in r²SCAN and HSE06. Its relaxation is in the meta-GGA r²SCAN, as a closed shell. That state's bonds, charges and core levels are used to choose at most three atoms, within 5.5 Å of the defect. On that structure, r²SCAN, the screened hybrid HSE06 and the GGA PBEsol give each one's binding energy as the difference of two total energies (ΔSCF), without and with a whole core hole. Its electron leaves the cell, the valence electrons relax, and the atoms and the other core electrons are held. The hole has no spin, and there is no spin–orbit coupling. Such an energy holds a constant of the PAW file, so only its shift is given, from a reference in the same supercell. Our own code aligns each cell with the perfect one by its far atoms' core levels, and takes out the potential of a charged defect's images, as Kumagai and Oba's point charges (Phys. Rev. B 89, 195205) in the crystal's calculated static permittivity. Bader charges are from critic2, with the smooth valence density summed in the whole density's basins, so they can differ from all-electron ones. The warm-ups start from neutral atoms' density, which in a charged cell draws a harmless warning from VASP's mixer (BRMIX).", "definitions": "A positive shift is to a higher binding energy. It's that between two peaks of one sample, with one Fermi level, in the limit of few defects. A defect that moves the Fermi level also moves all the peaks together, which isn't counted. A charged defect's own potential is counted, with no screening by free carriers or by a nearby defect of the other sign. The initial-state part is from the Kohn–Sham core level in the ground state, and the screening part is the rest, which is negative where the electrons screen the hole better than at the reference. The final state is the one that an SCF with a closed shell reached, and there are no satellites, widths or intensities. Few atoms lie beside a dilute defect, so a shift doesn't show that its peak could be seen. A small v is a vacancy.", "lab_check": "This method missed its lab check, whose mark was a mean miss of 25%. On 36 shifts of a host's atom with one or two known bonds changed, r²SCAN's mean miss was 0.63 eV, or 56% of the measured shifts' mean size (59% in HSE06 and 52% in PBEsol). Of the 34 that were measured at 0.3 eV or more, it gave 33 the right sign and 1 almost no shift, but it gave the smaller shift of Si–H in silicon the wrong sign. All are lines of O, C, Si, Ge or As, so no metal's line was checked, and none was measured at a lone defect in a bulk crystal. They are of the same bond at a surface, at an interface or in a film, where its strain, screening and charge differ. Our shift was too large in 13 of the 14 where our defect was charged (mostly O–H), and too small in 15 of the 22 where it was neutral. On 6 shifts between two forms of a guest, mostly in heavily doped or implanted samples, r²SCAN's mean miss was 2.55 eV (89%), with every sign right. Most of that miss is from two shifts in SiO₂ between forms of opposite charge, which it made about 2.5 times too large.", "known_error": "In our tests in r²SCAN, a cell about twice as large moved 35 shifts at 16 charged defects by a mean 0.02 eV (1.5% of their mean size) and at most 0.08, and 12 shifts at 6 neutral ones by a mean 0.04 eV (6%) and at most 0.15, at a deep defect in silicon. A cutoff of 600 eV with harder PAW files for the light elements moved 20 shifts by a mean 0.01 eV (0.7%). Like atoms' core levels in the perfect cells differ by up to 0.04 eV, and mostly by under 0.01, so a shift of under 0.1 eV means little. Searching 61 defects again, with three times the random moves, found a lower state at 7 of their 183 stable charges (4%).", "notes": ["Any electrons in the empty site are counted in its neighbours' Bader charges, and can be shared out unevenly among like atoms, so only their sum is reliable."], "lines": [{"line": "Ga 2p", "atom": "Ga2", "which": "the Ga whose bonds the defect changes most, or one of several such, which is on or near a site of its own, 1.9 Å from the nearest part of the defect", "neighbours_in_r²SCAN": "3 N at 1.93 to 1.94 Å", "Bader_charge_in_r²SCAN_e": 1.25, "against": "the line of Ga in the perfect crystal", "shift_eV": {"r²SCAN": 0.62, "HSE06": 0.69, "PBEsol": 0.6}, "agreement_between_methods": "The three methods agree on the sign. They span 0.09 eV, or 14% of their mean size.", "parts_in_r²SCAN_eV": {"initial_state": 0.98, "screening": -0.36}, "alignment_and_images_included_in_r²SCAN_eV": 0.29, "reference_sites_in_r²SCAN": [{"neighbours": "4 N at 1.95 Å", "Bader_charge_e": 1.61}]}, {"line": "N 1s", "atom": "N8", "which": "of the N at and around the defect, the one with the largest initial-state shift, which is on or near a site of its own, 3.2 Å from the nearest part of the defect", "neighbours_in_r²SCAN": "4 Ga at 1.92 to 1.98 Å", "Bader_charge_in_r²SCAN_e": -1.6, "against": "the line of N in the perfect crystal", "shift_eV": {"r²SCAN": 0.45, "HSE06": 0.47, "PBEsol": 0.45}, "agreement_between_methods": "The three methods agree on the sign. They span 0.02 eV, or 4% of their mean size.", "parts_in_r²SCAN_eV": {"initial_state": 0.56, "screening": -0.11}, "alignment_and_images_included_in_r²SCAN_eV": 0.28, "reference_sites_in_r²SCAN": [{"neighbours": "4 Ga at 1.95 Å", "Bader_charge_e": -1.61}]}], "structure_in_r²SCAN": {"shape": "A 4-fold site of N is empty.", "largest_force_eV_per_Å": 0.02, "triplet_above_the_closed_shell_at_this_structure_and_k_point_eV": 2.79, "nearest_and_most_shifted_atoms": {"columns": "atom, x, y and z (Å from the defect's middle), Bader charge (e), and initial-state shift (eV; Ga 2p and N 1s) from its own site in the perfect crystal, or for one of the defect's own atoms from its reference", "rows": ["Ga1 1.591 0.919 0.640 +1.25 +0.98", "Ga2 -1.591 0.919 0.642 +1.25 +0.98", "Ga3 -0.001 -1.841 0.642 +1.26 +0.99", "Ga4 0.000 0.001 -1.998 +1.31 +1.04", "N5 1.581 0.913 2.578 -1.59 +0.52", "N6 0.001 -1.824 2.580 -1.59 +0.52", "N7 -1.580 0.912 2.580 -1.59 +0.52", "N8 -0.001 -1.834 -2.575 -1.60 +0.56", "N9 3.161 -0.004 -0.004 -1.60 +0.51", "N10 -3.161 -0.003 -0.003 -1.60 +0.51", "N11 -1.588 0.917 -2.576 -1.60 +0.56", "N12 1.587 0.917 -2.577 -1.60 +0.56", "N13 1.579 2.741 -0.004 -1.60 +0.51", "N14 1.586 -2.737 -0.003 -1.60 +0.51", "N15 -1.579 2.742 -0.003 -1.60 +0.50", "N16 -1.586 -2.738 -0.002 -1.60 +0.51"]}, "primitive_cell_Å": ["3.1839 0.0000 0.0000", "-1.5920 2.7574 0.0000", "0.0000 0.0000 5.1846"], "supercell_matrix": [[3, -1, 1], [-2, -3, 2], [1, -2, -2]], "nearest_image_Å": 12.6}, "run_times": ["r²SCAN relaxation in VASP, with core levels and a triplet's single point (155 atoms): 1,407 s on 16 vCPUs (AMD EPYC).", "r²SCAN relaxation of the perfect cell in VASP, with core levels (156 atoms): 701 s on 16 vCPUs (AMD EPYC).", "r²SCAN single point in VASP, and its Bader charges in critic2, 2 runs (155 to 156 atoms): 485 to 605 s each on 16 vCPUs (AMD EPYC).", "r²SCAN single points without a core hole and with each, in VASP, from a semilocal warm-up, 3 runs (155 to 156 atoms): 970 to 1,255 s each on 16 vCPUs (AMD EPYC).", "HSE06 single point without a core hole, in VASP, from a semilocal warm-up, 2 runs (155 to 156 atoms): 3,015 to 5,404 s each on 16 vCPUs (AMD EPYC).", "HSE06 single point with a core hole, in VASP, from a semilocal warm-up, 4 runs (155 to 156 atoms): 1,786 to 3,284 s each on 16 vCPUs (Intel Xeon).", "PBEsol single points without a core hole and with each, in VASP, from a semilocal warm-up, 3 runs (155 to 156 atoms): 486 to 920 s each on 16 vCPUs (AMD EPYC, Intel Xeon).", "PBEsol single point without a core hole, in VASP, from a semilocal warm-up (156 atoms): 181 s on 16 vCPUs (Intel Xeon)."]}